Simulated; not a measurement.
{"property": "migration barrier of a dopant or an impurity", "host": "InGaZnO4", "host_structure": "ordered crystalline", "guest": "Sn", "defect": "interstitial Sn", "charge": 4, "unpaired_electrons": 0, "choice_of_charge": "A rough first look in r²SCAN tried the charges +4, +2 and 0, and set aside 0, for which it had no lowest form that held its carriers. This one was taken as the lowest of the rest over part of the gap. It needn't be the stable one at a given Fermi level.", "definition": "The highest point of the lowest path that was found on which the guest can travel without end in at least one direction, counted from the defect's lowest form (a form is a relaxed local minimum), at a fixed charge and spin. As for diffusion in equilibrium, the path needn't pass through that form, though a guest that starts there has to get out of it first. The guest may take a host atom's site while that atom stays beside it (within 3.3 Å for the lowest form, unless the path has a lower one, and about 4.6 Å on the way, or 0.3 Å more in the larger cell). It leaves out the energy to form the defect, and any trapping at others.", "method": "Plane-wave PAW DFT in our DFT code, on the host's r²SCAN lattice, with the supercell fixed and all atoms free. Forms were relaxed from many starts and joined by climbing-image elastic bands, in r²SCAN at 420 eV, in 84 sites with one mean-value k-point. The search then went on from its low forms and hops in 252 sites with one mean-value k-point. In all it took 313 relaxations and 302 bands in r²SCAN. r²SCAN's barrier is from single points on the deciding structures, at 520 eV with 2×2×2 k-points. HSE06's adds to each of those the change from r²SCAN to HSE06 in the 84-site cell, where both relaxed the forms and the bands. HSE06 had no search of its own. The barrier has no spin polarisation. Single points at 420 eV, with the searches' k-points, then tested the lowest form and the highest saddle against r²SCAN's triplet and, if that lay under 2.5 eV above, against a start with opposite spins. Warnings about magnetism can come from those. A charged cell has a uniform background, and no correction, which would nearly cancel in a barrier. There is no zero-point, thermal, spin–orbit or added dispersion term.", "known_errors": "Against measured barriers of interstitials, r²SCAN missed 13 in covalent semiconductors, mostly silicon, by 0.11 eV on average (at worst 0.75 too low); 5 of H, Li and He in TiO₂, SnO₂ and In₂O₃ by 0.42 eV on average (at worst 1.15 too low); and 10 loosely measured ones, most in nitrides, by 0.43 eV on average (at worst 1.15 too low). HSE06 did about as well. None was of a halogen or in HfO₂, ZrO₂ or Al₂O₃, and a measured barrier can include trapping or be along a harder direction. The search can miss a lower form or path. A second one, with other random starts and twice the effort, moved 3 of 97 barriers by over 0.1 eV. VASP, on the same structures, came within 0.02 eV of 18 r²SCAN barriers of closed-shell defects in hosts with a gap, on average, and 0.11 at worst.", "doubts": ["Some of these results are doubtful; see the notes after them."], "migration_barrier_eV": {"r2SCAN": 1.47, "HSE06": 1.31}, "r2SCAN_barrier_is_for_travel": "along [0 1 0]", "directions": {"about": "These are r²SCAN's as relaxed, and those by extent count from form A. Directions and planes are in the conventional cell, and stand for their equivalents, which together may span more dimensions than one path does. All but the lowest had a lighter search, and so are upper bounds.", "r2SCAN_barriers_by_extent_of_travel_eV": {"along [0 1 0]": 1.48, "within the (0 0 1) plane": 1.77, "in all three dimensions": 2.72}, "if_it_never_rests_on_a_host_site": {"r2SCAN_barrier_eV": 0.95, "from_a_form_whose_r2SCAN_energy_is_eV": 0.69, "which_is": "Sn 0.7 Å from a site of In, with a displaced In atom 3.0 Å from it. Nearest to the guest are 6 O at 2.03 to 2.17 Å."}}, "path": {"about": "Structures and energies here are r²SCAN's as relaxed, before the final single points, and energies count from form A. A letter stands for all of a form's copies by symmetry, and a hop may be taken either way. Up to five of the lowest forms are listed, with those on the path. Other atoms than those named may lie well off their sites.", "forms": {"A": {"r2SCAN_energy_eV": 0.0, "is": "Sn on a site of Zn, with a displaced Zn atom 2.9 Å from it. Nearest to the guest are 5 O at 1.95 to 2.11 Å."}, "B": {"r2SCAN_energy_eV": 0.16, "is": "Sn on a site of Zn, with a displaced Zn atom 2.9 Å from it. Nearest to the guest are 5 O at 1.95 to 2.10 Å."}, "C": {"r2SCAN_energy_eV": 0.29, "is": "Sn on a site of Ga, with a displaced Ga atom 2.9 Å from it. Nearest to the guest are 5 O at 1.95 to 2.09 Å."}, "D": {"r2SCAN_energy_eV": 0.38, "is": "Sn on a site of In, with a displaced In atom 2.9 Å from it. Nearest to the guest are 6 O at 2.05 to 2.15 Å."}, "E": {"r2SCAN_energy_eV": 0.39, "is": "Sn on a site of Ga, with a displaced Ga atom 3.1 Å from it. Nearest to the guest are 5 O at 1.96 to 2.08 Å."}, "F": {"r2SCAN_energy_eV": 0.67, "is": "Sn on a site of In, with a displaced In atom 4.2 Å from it. Nearest to the guest are 6 O at 2.07 to 2.13 Å."}, "G": {"r2SCAN_energy_eV": 0.69, "is": "Sn 0.7 Å from a site of In, with a displaced In atom 3.0 Å from it. Nearest to the guest are 6 O at 2.03 to 2.17 Å."}, "H": {"r2SCAN_energy_eV": 0.71, "is": "Sn on a site of In, with a displaced In atom 3.6 Å from it. Nearest to the guest are 6 O at 2.05 to 2.12 Å."}, "I": {"r2SCAN_energy_eV": 0.76, "is": "Sn on a site of In, with a displaced In atom 4.1 Å from it. Nearest to the guest are 6 O at 2.06 to 2.14 Å."}, "J": {"r2SCAN_energy_eV": 1.04, "is": "Sn between the sites. Nearest to the guest are 5 O at 1.96 to 2.13 Å and 1 O at 2.37 Å."}, "K": {"r2SCAN_energy_eV": 1.15, "is": "Sn on a site of In, with a displaced In atom 3.6 Å from it. Nearest to the guest are 6 O at 2.05 to 2.17 Å."}, "L": {"r2SCAN_energy_eV": 1.15, "is": "Sn on a site of In, with a displaced In atom 3.7 Å from it. Nearest to the guest are 6 O at 2.05 to 2.16 Å."}, "M": {"r2SCAN_energy_eV": 1.4, "is": "Sn between the sites. Nearest to the guest are 6 O at 1.97 to 2.27 Å."}}, "hops": [{"hop": 1, "between": ["M", "G"], "largest_moves": "In by 1.2 Å and Sn by 0.8 Å", "r2SCAN_energies_along_it_eV": [1.4, 1.42, 1.36, 1.31, 1.04, 0.69]}, {"hop": 2, "between": ["J", "M"], "largest_moves": "Sn by 1.1 Å", "r2SCAN_energies_along_it_eV": [1.04, 1.19, 1.41, 1.48, 1.4], "is_the_highest": true}, {"hop": 3, "between": ["G", "H"], "largest_moves": "In by 1.8 Å and Sn by 0.7 Å", "r2SCAN_energies_along_it_eV": [0.69, 0.81, 0.92, 1.13, 0.94, 0.75, 0.71]}, {"hop": 4, "between": ["H", "I"], "largest_moves": "In by 1.8 Å", "r2SCAN_energies_along_it_eV": [0.71, 0.81, 1.01, 1.04, 0.93, 0.76]}, {"hop": 5, "between": ["I", "K"], "largest_moves": "In by 1.9 Å", "r2SCAN_energies_along_it_eV": [0.76, 0.89, 1.21, 1.32, 1.18, 1.15]}, {"hop": 6, "between": ["L", "K"], "largest_moves": "O by 0.7 Å, O by 0.6 Å and O by 0.5 Å", "r2SCAN_energies_along_it_eV": [1.15, 1.17, 1.22, 1.18, 1.15]}, {"hop": 7, "between": ["L", "F"], "largest_moves": "In by 1.5 Å", "r2SCAN_energies_along_it_eV": [1.15, 1.22, 1.33, 1.21, 1.04, 0.8, 0.76, 0.67]}], "a_sequence_of_hops_that_repeats": [1, 2, 2, 1, 3, 4, 5, 6, 7, 7, 6, 5, 4, 3], "at_the_highest_saddle": "Nearest to the guest are 5 O at 1.95 to 2.11 Å.", "r2SCAN_top_of_the_lowest_path_found_that_passes_through_A_as_relaxed_eV": 2.26}, "r2SCAN_as_relaxed_by_sites_in_the_supercell_eV": {"84": 1.42, "252": 1.48, "84, for the larger cell's form and saddle": 1.42}, "structures": {"about": "The cells are the host's r²SCAN ones. The atoms are those within 4.5 Å of the guest, in Å from it, as r²SCAN relaxed them. The saddle needn't lie beside the lowest form.", "space_group": "P2/m (10)", "conventional_cell_ang": [[5.758, 0.0, 0.0], [0.0, 3.296, 0.0], [-2.003, 0.0, 8.598]], "supercell_ang": [[7.76, 9.887, -8.598], [7.76, -9.887, -8.598], [-9.513, 9.887, -8.598]], "lowest_form": ["Sn 0.00 0.00 0.00", "O -1.04 1.64 0.12", "O 1.97 -0.05 0.13", "O -1.07 -1.71 0.15", "O -0.04 -0.20 -2.03", "O -0.14 -0.06 2.10", "Zn -1.12 -1.98 -1.79", "Ga -1.05 1.65 2.58", "Zn 1.98 -0.06 2.59", "Ga -1.05 -1.76 2.58", "Zn 0.02 3.35 -0.14", "Ga -2.95 1.61 -0.06", "Ga 2.94 1.66 -0.05", "Ga 2.94 -1.77 -0.04", "Ga -3.08 -1.71 0.11", "Zn 0.11 -3.57 0.03", "In -0.98 1.61 -3.12", "In 1.98 -0.07 -3.12", "O 1.96 3.25 0.16", "O 2.85 1.57 -1.97", "O -2.88 1.55 -1.99", "O 0.03 3.20 -2.11", "O -2.82 1.59 2.07", "O -3.85 -0.02 0.21", "O 2.86 -1.71 -1.96", "O -0.12 3.21 2.18", "O 2.89 1.58 2.06", "O -2.85 -1.70 2.10", "O -2.98 -1.72 -1.89", "O 2.89 -1.70 2.06", "O 2.01 -3.39 0.16", "O 0.05 -3.42 -2.04", "O -0.13 -3.34 2.16"], "highest_saddle": ["Sn 0.00 0.00 0.00", "O 1.70 0.94 -0.15", "O -1.69 -1.03 -0.02", "O 0.32 -0.78 1.83", "O -1.09 1.79 -0.04", "O -0.30 0.37 -2.05", "O 1.35 -2.28 -0.41", "Zn 1.70 0.87 2.03", "Ga -1.62 -1.04 2.07", "In 0.82 -1.42 -2.35", "In -2.50 0.66 -1.42", "In 0.70 2.42 -1.65", "O 0.48 2.35 2.19", "O -2.38 0.66 2.12", "Ga -1.38 2.28 1.90", "Zn 1.44 -2.54 1.66", "O -0.60 -2.87 -2.44", "In -2.41 -2.68 -1.29", "In 3.57 0.70 -1.24", "O 2.80 -0.92 -2.53", "O 3.58 0.70 2.02", "O -2.40 -2.70 2.10", "O -3.32 -1.02 -2.42", "O 1.52 3.95 -0.34", "O 2.70 2.31 -2.40", "O -1.34 -1.00 3.99", "O -4.27 0.70 -0.27", "O 1.38 0.65 4.07", "Zn -0.37 0.67 -4.41", "In 0.49 -4.29 -1.19", "O -1.43 -4.25 -0.12"]}, "notes_on_the_results": {"doubts": ["In r²SCAN a form with the displaced host atom further from the guest, or the host further rearranged, lies up to 0.9 eV below the lowest compact form. It isn't the zero here, so the barrier may be too low by that much, or the defect may break up before it travels."]}, "warnings_in_any_run_including_those_set_aside": {"cutoff_below_recommended": "The cutoff of 420 eV is below the recommended 500 eV.", "neb_end_point": "The last end point is at least 0.019 eV higher than another geometry on the same side of the energy maximum, so the barrier from this end point is underestimated.", "barrier_in_doubt": "The path is highest at an end point, so it has no barrier, to the accuracy of force_tolerance.", "lost_moment": "An atom or the cell lost its initial magnetic moment."}, "run_times": ["a first look at one charge, with several r²SCAN relaxations side by side, in our DFT code (85 atoms): 173 s on 16 vCPUs (AMD EPYC).", "a stretch of the search, which is many r²SCAN relaxations and elastic bands, in our DFT code, 11 runs (85 to 253 atoms): 2,659 to 6,907 s each on 16 vCPUs (AMD EPYC, Intel Xeon).", "r²SCAN single point, in our DFT code, 2 runs (85 atoms): 23 to 27 s each on 16 vCPUs (AMD EPYC).", "r²SCAN single point, at the higher cutoff and on the finer mesh, in our DFT code, 5 runs (253 atoms): 308 to 376 s each on 16 vCPUs (AMD EPYC).", "relaxations in r²SCAN and then in HSE06, in our DFT code, 2 runs (85 atoms): 87 to 90 s each on 16 vCPUs (AMD EPYC).", "elastic bands in r²SCAN and then in HSE06, with their ends' relaxations, in our DFT code, 3 runs (85 atoms): 367 to 430 s each on 16 vCPUs (AMD EPYC).", "HSE06 single point, in our DFT code (85 atoms): 53 s on 16 vCPUs (AMD EPYC).", "r²SCAN single points that test a closed shell against spin-polarised states, in our DFT code (253 atoms): 624 s on 16 vCPUs (AMD EPYC).", "r²SCAN and HSE06 single points that test a closed shell against spin-polarised states, in our DFT code, 2 runs (85 atoms): 314 to 346 s each on 16 vCPUs (AMD EPYC)."]}